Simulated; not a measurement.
{"formula": "La3Zn4Ge4", "space_group": "Immm", "property": "orbital make-up of the electronic states", "method": {"name": "r²SCAN, with Löwdin's projections of the states", "program": "our DFT code", "known_error": "In our tests on 61 crystals, our DFT code and VASP agreed within 0.05 eV on a centre and 1 point on a share nine times in ten, but another choice of orbitals often changes a share by 10 to 60% of itself, and typically moves a centre by 0.1 eV, or by 0.3 for an early metal's d and 0.7 for a metal's p."}, "notes": ["Our DFT code projects the states on free atoms' orbitals, made orthogonal by Löwdin's method, and our own script averages over energy, so counts and shares are approximate.", "A shell's centre is the mean energy of the middle 80% of its filled states, over all its element's atoms, and its marks are the means around their 10% and 90% points. Its count includes its share of the bonds, so a formally empty shell has one too.", "In our tests against measurement (in arXiv:1505.05245 and arXiv:2007.11150), r²SCAN put the d states of Zn and Cd 1.6 to 3.2 eV too high.", "Energies are from the Fermi level, and states are counted down to −12 eV, or −17 for La 5d, Zn 3d, Ge 4s and Ge 4p. A shell may have gaps between its marks, so its centre is a mean and needn't be a level. Weight in a distant band can pull a mark far out, and the centre too.", "Densities of states are of both spins, and are converged to about 5%, except beside narrow peaks and in dips. Those at the Fermi level are averaged over about 0.1 eV, so beside a steep edge they take in its tail.", "The rest of the states lies in shells that aren't named, such as most elements' outer s, or in no orbital, as between the atoms. Most metals' empty p shells aren't projected on, so their neighbours' counts and shares take in part of that weight.", "The d shell of La is wide enough to take in part of the neighbours' states, so its weight in the filled states and at the Fermi level can be too high.", "The f shell of La is empty in the free atom, so its count is mixed in from other states, and its weight in the filled states and at the Fermi level depends much on the projection."], "values": {"filled_shells": {"La 5d": {"electrons_per_atom": 2.4, "centre_eV": -2.29, "lower_mark_eV": -7.7, "upper_mark_eV": -0.2}, "La 4f": {"electrons_per_atom": 0.2, "centre_eV": -1.88, "lower_mark_eV": -5.8, "upper_mark_eV": -0.2}, "Zn 3d": {"electrons_per_atom": 9.9, "centre_eV": -7.84, "lower_mark_eV": -8.2, "upper_mark_eV": -7.5}, "Ge 4s": {"electrons_per_atom": 1.4, "centre_eV": -9.06, "lower_mark_eV": -10.5, "upper_mark_eV": -4.7}, "Ge 4p": {"electrons_per_atom": 3.4, "centre_eV": -2.97, "lower_mark_eV": -6.4, "upper_mark_eV": -1.2}}, "states_at_the_fermi_level_per_eV_per_atom": 0.33, "mean_states_per_eV_per_atom_in_ranges_from_the_fermi_level": {"−1.5 to 0 eV": 0.39, "−0.3 to 0 eV": 0.48, "0 to 0.3 eV": 0.25, "0 to 1.5 eV": 0.47}, "shares_at_the_fermi_level_percent": {"La 5d": 61, "Ge 4p": 16, "La 4f": 6, "Ge 4s": 1, "Zn 3d": 1, "the rest": 15}, "states_at_the_fermi_level_per_eV_per_atom_of_its_element": {"La 5d": 0.73, "La 4f": 0.07, "Zn 3d": 0.01, "Ge 4s": 0.012, "Ge 4p": 0.14}}, "structure": {"cell": {"a": 4.293, "b": 4.342, "c": 25.183}, "sites": [["La", "2a", 0, 0, 0], ["La", "4j", 0.5, 0, 0.146], ["Zn", "4i", 0, 0, 0.25], ["Zn", "4j", 0.5, 0, 0.4048], ["Ge", "4i", 0, 0, 0.4505], ["Ge", "4j", 0.5, 0, 0.3074]], "relaxed_in": "r²SCAN", "starting_structure": "a calculated one from the Open Quantum Materials Database"}, "ground_state": {"method": "r²SCAN", "program": "our DFT code", "energy_above_hull_meV_per_atom": 0, "magnetic_order": "none"}, "notes_on_the_results": {"notes": ["Within 1.5 eV of the Fermi level the density of states, per eV and atom and averaged over about 0.1 eV, is highest (0.85) at the upper end of that range. Within 1.5 eV of the Fermi level it is lowest (0.18) at +0.45 eV."]}, "run_times": {"this_property": ["Our DFT code, r²SCAN single point with density of states (11 atoms, 9×9×9 k-mesh, 16×16×16 k-mesh for the density of states): 95 s on 16 vCPUs (Intel Xeon)."]}}